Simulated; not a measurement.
{"material": "amorphous SiO₂/largely crystalline HfO₂ with an oxide layer of 50% Al and 50% Ti, at 3.6×10¹⁴ cations/cm²", "family": "thinner and thicker dipole layers between amorphous silica and largely crystalline hafnia", "design": {"dopant": "Al", "codopant": "Ti", "share": 50, "cations": 4}, "added_cations_1e14_per_cm2": {"Al": 1.81, "Ti": 1.81}, "method": "Learned potentials made this structure. NEP89 quenched the two films, and PET-MAD relaxed them, and then, with every mass set to 25 u, melted the middle of the stack at 5000 K, held it at 3200 K for 4.5 ps, cooled it to 1400 K in 9 ps and then to 100 K, and relaxed it. r²SCAN at 500 eV (PAW, Γ point, dipole correction) then relaxed it for up to 12 steps, towards 0.12 eV/Å. Atoms tagged 0 stayed where the potentials put them, and those tagged 2 moved as one body. The undoped stacks' and crystalline oxides' values were calculated beforehand in the DFT code, with the same PAW files. A threshold shift is the vacuum step of a blank, which is the same stack with a layer of HfO₂, less this stack's. The blank's layer has as many cations as this one. What HSE06 adds to the blank is taken from a blank with eight. No cell was tested for whether bonds still join the silica to the hafnia.", "check_against_measurements": "At this dose the method failed its check. With La, Al and Y, mean shifts from the blank were 0.165 V off, where predicting no shift gives 0.166, though the three came out in the measured order. From the stack with no layer, which wasn't the check's zero, they were 0.05 V off. The measured values were interpolated or scaled from other doses, and the other elements and quantities are unchecked at this one. Measured with Al alone, in other stacks: +40 mV for each 10¹⁴/cm² (Suarez-Segovia et al., IEEE Electron Device Letters), and +0.12 V for 0.56 nm of its oxide (Zheng et al., IEEE Transactions on Electron Devices, 2022). Measured with Ti alone, in other stacks: about +0.25 V for 1 nm of its oxide (Maeng et al., Applied Physics Letters 96, 082905, 2010).", "limits": "There is no silicon channel, gate metal or fixed charge, and the layer was put at the interface by hand. The potentials have no explicit long-range electrostatics. PET-MAD's energies favour large dipoles more than r²SCAN's do, so it probably exaggerates differences between layers. The slab's free faces can set its gap. The melt's height is fixed by an assumed volume for each oxide, which the added thickness mostly repeats.", "note": "This is one small glass. Its step scatters from glass to glass by 0.6 to 1.2 V, depending on the layer, so only the mean of many is a prediction. A state's shares are as the DFT code divides it among the atoms, and another division would give other shares.", "zero_of_the_shifts": "The blank only adds HfO₂ to HfO₂, which should shift nothing, yet its vacuum step lies 0.21 ± 0.05 V from that of the stack with no layer, for an unknown cause. So the zero of these shifts is unsure by about that much, and those from the blank were mostly more negative than the measured ones.", "threshold_shift_of_all_cells_V": {"mean": 0.027, "standard_error": 0.071, "cells": 127, "mean_from_the_stack_with_no_layer": 0.244}, "r2SCAN": {"vacuum_step_hafnia_less_silica_eV": -1.983, "slab_gap_eV": 3.252, "highest_filled_state_shares": {"O": 0.95, "Si": 0.02, "Hf": 0.02, "Al": 0.0, "Ti": 0.01}, "lowest_empty_state_shares": {"O": 0.2, "Si": 0.0, "Hf": 0.05, "Al": 0.02, "Ti": 0.73}, "threshold_shift_V": -0.097, "largest_force_left_eV_per_angstrom": 0.103, "dopants": {"Al": {"effective_coordination_number": 4.21, "oxygen_bond_angstrom": 1.819, "share_of_its_oxygens_on_Si": 0.33, "share_of_its_oxygens_on_Hf": 0.89}, "Ti": {"effective_coordination_number": 4.73, "oxygen_bond_angstrom": 1.899, "share_of_its_oxygens_on_Si": 0.4, "share_of_its_oxygens_on_Hf": 0.7}}, "Si_O_Si_bridges": 41, "oxygens_on_one_Si": 14, "O_O_bonds": 0}, "structure_from_the_learned_potentials": {"cell_angstrom": [10.5, 10.5, 28.0], "elements": "O O O O O Si O Si O O O O Si O Si O Si O Si O O O O Si O Si Si Si O Si O O O Si O Si Si O Si Si O O Si O O Si O Si O O O O O O O Si Si O O O O Si O O O O O O Si O O Si O Hf O O O O Hf Hf O O Hf O O Hf O O Hf O Hf O O O O O Hf O Hf O O O O O O O Hf O O O Hf Hf Hf O O Hf O Hf Hf O O O Hf Hf Hf O O O O O O Hf Hf Hf O O Hf O O O O O O Hf Al Ti O O O O O Al Ti O O", "tags": "00010111010101100110000000010110111000000010110111001100010111111011110112222121121122112121222212112222122121122112121222111122211211121111121211111111111", "positions_angstrom": [[1.98, 3.914, 8.114], [7.871, 2.614, 8.232], [5.545, 5.747, 6.736], [5.117, 7.81, 10.576], [4.013, 0.08, 6.156], [9.571, 0.061, 13.675], [3.314, 4.874, 10.751], [1.946, 5.602, 11.281], [9.98, 6.447, 5.355], [6.314, 0.684, 12.318], [4.756, 4.007, 8.504], [1.309, 3.036, 14.783], [0.583, 4.335, 8.844], [6.961, 9.619, 10.247], [3.671, 8.23, 11.249], [0.914, 9.46, 9.094], [7.845, 2.907, 6.617], [0.375, 0.959, 13.286], [2.23, 10.266, 9.616], [8.814, 4.104, 6.096], [8.344, 1.584, 5.782], [6.611, 7.559, 8.414], [1.002, 4.284, 5.701], [5.262, 9.753, 6.772], [1.362, 9.98, 6.58], [8.335, 0.04, 6.304], [10.143, 5.045, 6.195], [7.532, 0.212, 11.313], [5.351, 8.254, 6.149], [3.493, 6.923, 15.598], [8.647, 10.227, 12.386], [2.798, 0.661, 8.408], [2.203, 0.731, 10.907], [5.353, 1.002, 13.586], [3.885, 1.404, 12.99], [9.176, 7.733, 5.993], [5.084, 4.227, 6.934], [10.095, 8.07, 7.29], [2.203, 3.553, 6.526], [0.196, 9.522, 7.645], [6.27, 3.27, 6.366], [4.989, 9.603, 8.359], [3.071, 1.881, 11.647], [9.394, 0.018, 7.559], [8.324, 1.348, 10.449], [4.566, 4.052, 10.143], [2.123, 1.965, 6.221], [7.366, 4.447, 11.61], [4.948, 10.338, 14.717], [5.928, 4.646, 10.846], [6.756, 10.362, 6.644], [8.835, 9.25, 5.375], [3.844, 9.208, 12.501], [6.971, 10.357, 17.491], [10.26, 2.956, 9.017], [2.582, 0.539, 6.809], [6.294, 7.138, 6.866], [3.131, 9.037, 9.987], [7.734, 7.048, 6.185], [7.087, 3.401, 12.816], [8.376, 3.925, 10.462], [0.743, 2.541, 13.341], [3.564, 2.069, 16.851], [2.551, 7.092, 11.534], [10.065, 9.114, 14.172], [10.331, 5.324, 7.797], [4.18, 2.538, 10.662], [0.89, 5.296, 10.083], [8.737, 2.65, 9.571], [1.882, 2.83, 12.22], [3.7, 4.014, 6.118], [5.9, 8.665, 9.415], [7.49, 2.444, 16.708], [1.834, 7.272, 21.118], [5.331, 0.589, 22.645], [0.083, 0.902, 20.819], [5.33, 3.396, 22.583], [5.129, 4.755, 18.331], [8.834, 2.022, 21.113], [7.93, 2.923, 14.53], [0.168, 1.992, 17.089], [1.831, 0.589, 22.64], [3.597, 3.374, 18.442], [9.002, 10.015, 18.781], [5.335, 8.649, 22.592], [5.335, 7.273, 21.122], [3.174, 5.389, 15.342], [0.064, 10.002, 16.74], [3.584, 9.938, 22.217], [1.732, 7.529, 19.112], [0.085, 9.94, 22.215], [2.013, 4.396, 17.704], [3.583, 0.903, 20.825], [8.834, 5.836, 22.643], [5.329, 5.835, 22.645], [7.088, 8.681, 20.64], [8.872, 6.164, 17.54], [0.083, 6.155, 20.823], [7.108, 3.586, 18.431], [5.096, 7.473, 18.913], [1.832, 5.836, 22.638], [3.583, 6.156, 20.823], [1.83, 3.396, 22.578], [7.083, 6.157, 20.83], [5.059, 7.048, 15.951], [3.577, 3.426, 20.628], [0.081, 4.685, 22.208], [2.173, 10.149, 15.288], [0.083, 8.676, 20.637], [8.818, 4.73, 18.959], [1.865, 0.788, 16.993], [3.58, 4.686, 22.209], [5.332, 2.021, 21.116], [4.199, 10.077, 17.43], [2.662, 7.595, 16.837], [7.085, 9.939, 22.221], [5.466, 2.168, 18.71], [1.832, 2.021, 21.109], [0.108, 3.479, 18.498], [1.837, 8.647, 22.587], [8.832, 3.397, 22.582], [0.078, 3.427, 20.624], [0.838, 8.334, 15.405], [3.388, 8.588, 18.511], [0.154, 8.798, 18.549], [10.2, 4.728, 16.945], [7.082, 3.43, 20.63], [7.084, 0.907, 20.832], [8.835, 8.648, 22.595], [7.234, 7.622, 17.478], [9.791, 3.298, 13.174], [7.082, 4.686, 22.214], [1.356, 4.745, 15.751], [5.423, 0.95, 16.75], [1.855, 10.034, 18.546], [8.838, 0.59, 22.642], [8.893, 0.854, 17.232], [1.866, 2.248, 19.01], [10.332, 7.526, 16.981], [8.955, 7.525, 19.096], [8.654, 4.746, 14.806], [3.592, 8.679, 20.635], [2.852, 7.862, 14.438], [8.835, 7.275, 21.123], [3.442, 9.534, 14.157], [9.745, 5.283, 13.383], [8.318, 5.649, 12.265], [0.979, 5.294, 12.556], [8.817, 2.2, 18.889], [5.994, 1.983, 14.736], [0.399, 6.323, 14.786], [7.555, 8.948, 18.685], [5.802, 6.426, 17.484], [8.786, 0.973, 14.848], [7.159, 5.156, 17.062]]}, "structure_after_r2SCAN": {"cell_angstrom": [10.5, 10.5, 28.0], "elements": "O O O O O Si O Si O O O O Si O Si O Si O Si O O O O Si O Si Si Si O Si O O O Si O Si Si O Si Si O O Si O O Si O Si O O O O O O O Si Si O O O O Si O O O O O O Si O O Si O Hf O O O O Hf Hf O O Hf O O Hf O O Hf O Hf O O O O O Hf O Hf O O O O O O O Hf O O O Hf Hf Hf O O Hf O Hf Hf O O O Hf Hf Hf O O O O O O Hf Hf Hf O O Hf O O O O O O Hf Al Ti O O O O O Al Ti O O", "tags": "00010111010101100110000000010110111000000010110111001100010111111011110112222121121122112121222212112222122121122112121222111122211211121111121211111111111", "positions_angstrom": [[1.98, 3.914, 8.114], [7.871, 2.614, 8.232], [5.545, 5.747, 6.736], [5.161, 7.755, 10.526], [4.013, 0.08, 6.156], [9.761, -0.255, 13.461], [3.361, 4.724, 10.723], [2.023, 5.468, 11.234], [9.98, 6.447, 5.355], [6.512, 0.586, 12.248], [4.756, 4.007, 8.504], [1.454, 2.714, 14.586], [0.583, 4.335, 8.844], [7.019, 9.57, 10.151], [3.674, 8.105, 11.11], [0.914, 9.46, 9.094], [7.845, 2.907, 6.617], [0.532, 0.675, 13.054], [2.31, 10.137, 9.552], [8.814, 4.104, 6.096], [8.344, 1.584, 5.782], [6.611, 7.559, 8.414], [1.002, 4.284, 5.701], [5.262, 9.753, 6.772], [1.362, 9.98, 6.58], [8.335, 0.04, 6.304], [10.143, 5.045, 6.195], [7.679, 0.089, 11.211], [5.351, 8.254, 6.149], [3.748, 6.564, 15.285], [8.793, 9.955, 12.198], [2.798, 0.661, 8.408], [2.469, 0.498, 10.891], [5.518, 0.827, 13.493], [4.078, 1.331, 12.94], [9.176, 7.733, 5.993], [5.084, 4.227, 6.934], [10.095, 8.07, 7.29], [2.203, 3.553, 6.526], [0.196, 9.522, 7.645], [6.27, 3.27, 6.366], [4.989, 9.603, 8.359], [3.261, 1.718, 11.572], [9.394, 0.018, 7.559], [8.464, 1.251, 10.396], [4.647, 3.964, 10.133], [2.123, 1.965, 6.221], [7.399, 4.343, 11.66], [5.14, 10.053, 14.507], [5.964, 4.58, 10.9], [6.756, 10.362, 6.644], [8.835, 9.25, 5.375], [3.852, 9.164, 12.289], [7.231, 9.904, 17.267], [10.26, 2.956, 9.017], [2.582, 0.539, 6.809], [6.294, 7.138, 6.866], [3.083, 8.774, 9.782], [7.734, 7.048, 6.185], [7.147, 3.293, 12.867], [8.377, 3.827, 10.493], [0.865, 2.26, 13.143], [3.81, 1.585, 16.63], [2.606, 6.955, 11.51], [10.287, 8.799, 13.931], [10.331, 5.324, 7.797], [4.341, 2.419, 10.59], [0.913, 5.3, 10.068], [8.762, 2.601, 9.552], [1.998, 2.619, 12.044], [3.7, 4.014, 6.118], [5.912, 8.651, 9.384], [7.84, 2.063, 16.523], [2.088, 6.748, 20.852], [5.586, 0.065, 22.38], [0.338, 0.379, 20.553], [5.585, 2.872, 22.318], [5.405, 4.265, 18.103], [9.089, 1.498, 20.847], [8.144, 2.618, 14.433], [0.399, 1.586, 16.84], [2.086, 0.066, 22.375], [3.872, 2.903, 18.198], [9.247, 9.537, 18.563], [5.589, 8.126, 22.326], [5.589, 6.749, 20.856], [3.442, 5.04, 14.95], [0.311, 9.604, 16.538], [3.839, 9.414, 21.951], [1.966, 7.011, 18.837], [0.34, 9.416, 21.949], [2.371, 3.932, 17.41], [3.837, 0.38, 20.56], [9.088, 5.313, 22.377], [5.583, 5.312, 22.379], [7.342, 8.157, 20.374], [9.111, 5.707, 17.224], [0.338, 5.632, 20.557], [7.356, 3.153, 18.201], [5.319, 6.959, 18.662], [2.086, 5.312, 22.373], [3.837, 5.632, 20.557], [2.084, 2.873, 22.312], [7.337, 5.633, 20.564], [5.294, 6.673, 15.719], [3.831, 2.902, 20.362], [0.335, 4.162, 21.942], [2.369, 9.807, 15.096], [0.337, 8.153, 20.371], [9.048, 4.258, 18.667], [2.086, 0.382, 16.832], [3.834, 4.162, 21.943], [5.586, 1.498, 20.85], [4.451, 9.566, 17.194], [2.84, 7.13, 16.534], [7.339, 9.415, 21.955], [5.721, 1.672, 18.466], [2.086, 1.497, 20.844], [0.361, 3.033, 18.247], [2.091, 8.124, 22.321], [9.086, 2.874, 22.316], [0.333, 2.903, 20.359], [1.048, 7.997, 15.166], [3.612, 8.075, 18.239], [0.394, 8.326, 18.309], [10.589, 4.403, 16.799], [7.336, 2.906, 20.364], [7.338, 0.383, 20.566], [9.089, 8.125, 22.329], [7.459, 7.176, 17.224], [9.897, 3.006, 13.016], [7.336, 4.163, 21.948], [1.661, 4.415, 15.51], [5.645, 0.484, 16.572], [2.109, 9.535, 18.319], [9.092, 0.066, 22.377], [9.143, 0.406, 17.016], [2.114, 1.765, 18.738], [10.483, 7.177, 16.701], [9.197, 7.019, 18.83], [8.949, 4.423, 14.787], [3.846, 8.156, 20.37], [3.146, 7.565, 14.174], [9.089, 6.752, 20.857], [3.63, 9.265, 13.981], [9.894, 5.025, 13.297], [8.398, 5.504, 12.328], [1.126, 4.986, 12.494], [9.099, 1.722, 18.675], [6.201, 1.688, 14.704], [0.606, 6.009, 14.621], [7.815, 8.474, 18.43], [6.042, 5.976, 17.22], [8.986, 0.613, 14.659], [7.376, 4.706, 16.8]]}, "run_times": ["melt and quench of 2 cells with the learned potential PET-MAD, 64 runs (155 atoms): 1,878 to 4,129 s each on 4 vCPUs (AMD EPYC, Intel Xeon).", "r²SCAN relaxation, 128 runs (155 atoms): 105 to 705 s each on 16 vCPUs (AMD EPYC, Intel Xeon).", "HSE06 single point, 4 runs (155 atoms): 358 to 824 s each on 16 vCPUs (AMD EPYC, Intel Xeon)."]}